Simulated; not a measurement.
{"fragment": "HI", "formula": "HI", "covered_by": "Cl*, 8 in the cell, or 7.8 a nm²", "face": "Ir(111)", "about": "Part of a network of reactions for the thermal atomic layer deposition of Ir on itself. The slab was cut from the crystal at rev-vdW-DF2's lattice (a = 3.859 Å), and is 11.1 Å thick, with its lowest 67% of atoms held. In rev-vdW-DF2's tests of this slab with Cl, CO and an adatom, a finer k-mesh than the energies' moved an energy of adsorption by up to 0.02 eV (1.0%), a wider cell (where the site was the same) by 0.05 eV (2.3%), and more held layers by 0.06 eV (2.9%), where the percentages are of those energies' mean size.", "method": "Plane-wave PAW DFT in our DFT code. rev-vdW-DF2 made the structures and vibrations, from starts that learned potentials proposed, and r²SCAN+rVV10, optB88-vdW and RPBE are single points on those structures. optB88-vdW is close kin to rev-vdW-DF2, so their agreement shows little. RPBE has no dispersion, so it binds large fragments too weakly, to the slab and to each other. A star marks what is adsorbed. Energies are electronic, with no zero-point energy unless they say so. PET-MAD ran with D3 dispersion. The slab is Ir96, with its lowest 64 atoms held, in a cell of 1.03 nm² by 30 Å, with a dipole correction. Its k-mesh is 2×2 shifted for structures and 3×3 shifted for energies, which are extrapolated from a Gaussian smearing of 0.2 eV. Each energy had a search for lower electronic states. rev-vdW-DF2's also tested for a magnet, and the other methods have spin only where it found one. In a bond or a structure the slab's atoms are marked (s) and the layer's (l), and z is from the slab's highest atom under the layer alone. Atoms count as bonded within 1.22 times the sum of their covalent radii plus 0.1 Å, and hollows of different stacking aren't told apart. Wavenumbers are with the slab held still, so by the reduced mass the stretch of a bond to one of its atoms is too low, by up to about half where that atom is much the lighter. The layer is held still too, so the stretch of a heavy atom's bond to one of its light atoms can be several times too low. The layer's copies are spectators, and whatever the equation names is added to them. Every structure has that same count, which stay whole on the slab but are arranged anew, and its energy is taken against the layer alone, as its own search arranged it, which needn't be the lowest way. What is added can squeeze the spectators into the rest of a small cell, which can cost more than on a wide face at this coverage. Only a metal atom that is added, bare or in a complex, may bond to spectators, and not if one of its ligands is their like. Any other bond to one counts as another species, and so as another step. Whether such a layer would form, or last at a process's temperature, isn't tested here.", "the_layer_alone_in_rev-vdW-DF2": {"copies_by_their_bonds": {"Cl to 1 Ir": 4, "Cl to 3 Ir": 4}}, "known_errors": ["Against 9 binding energies of H, O and small molecules on Ru, Rh and Ir, derived from measurements, the mean absolute error was 0.33 eV (29% of the mean size) in rev-vdW-DF2, 0.49 (43%) in r²SCAN+rVV10, 0.33 (29%) in optB88-vdW and 0.29 (25%) in RPBE. In rev-vdW-DF2, all of them were too strong. RPBE's error is mostly that of NH₃ and two alkanes, which it binds too weakly or not at all. In rev-vdW-DF2, 7 differences between them of over 0.2 eV (0.61 on average) were 25% off, and 100% had the right sign. So rev-vdW-DF2 missed our pass mark (0.2 eV and 25%, with differences under 50% off and 85% right in sign). Trends between faces are barely tested. No measured case had a halogen, a precursor or a large ligand, or was on Mo or a compound.", "That check is of clean faces. Among spectators only two values were checked, water's binding among O on Ru and CO's barrier to burning among O on Rh (with 0.44 of a layer, against the measured 0.5), and the mean absolute error was 0.18 eV (20% of the mean size) in rev-vdW-DF2, 0.33 (37%) in r²SCAN+rVV10, 0.18 (21%) in optB88-vdW and 0.27 (30%) in RPBE. These are too few for a pass.", "A lower arrangement may exist. A fragment that is no step's reactant has seldom had such a start.", "Of 161 random states and tops on covered faces, a search twice as long from another seed found one lower by over 0.1 eV for 29 (18%), by 1.12 eV at most, and only a higher one for 25. It found one for 1 of the 2 that had none.", "In 14 random cases with no spin in the narrower cells, VASP's r²SCAN+rVV10 gave the saddles' heights over their two ends within 0.008 eV of this program's on average (1.0% of their mean size), and 0.04 eV at worst."], "search": "The learned potential PET-MAD relaxed 56 starts, and then 48 changes to the lowest. One more had DFT's state on the clean face, held while the spectators settled. Some were set aside, as it bonded to a spectator (23 starts); it broke up (20 starts). Another learned potential relaxed the lowest again. DFT relaxed 5 of the proposed structures.", "reaction": "HI(g) → HI*", "its_energy_eV": {"covered": {"rev-vdW-DF2": -0.37, "r²SCAN+rVV10": -0.51, "optB88-vdW": -0.42, "RPBE": 0.6, "range": "1.11 eV, 234% of their mean size (0.14 eV without RPBE)", "signs": "differ, but only by RPBE's"}, "clean": {"rev-vdW-DF2": -0.71, "r²SCAN+rVV10": -0.86, "optB88-vdW": -0.7, "RPBE": -0.08}}, "rise_from_the_clean_face_eV": {"rev-vdW-DF2": 0.34, "r²SCAN+rVV10": 0.36, "optB88-vdW": 0.28, "RPBE": 0.69, "range": "0.41 eV, 98% of their mean size (0.08 eV without RPBE)", "signs": "agree"}, "in_rev-vdW-DF2": {"bonded": "I to 1 Ir", "bonded_on_the_clean_face": "I to 1 Ir", "bonds_to_the_slab_Å": {"I1–Ir(s)": [2.72]}, "own_bonds_Å": {"I1–H2": 1.66}, "bader_charge_e": 0.35, "bader_charges_e": {"I1": 0.39, "H2": -0.04}, "work_function_eV": {"the_layer_alone": 6.01, "with_it": 5.5}, "wavenumbers_cm-1": "68 74 99 280 531 2024", "to_the_nearest_spectators_Å": ["H2–Cl(l) 2.54", "I1–Cl(l) 3.15", "I1–Cl(l) 3.49"], "structure_Å": "I1 0.00 0.00 2.75; H2 0.73 1.48 2.94; Ir(s) 0.25 -0.15 0.05; Cl(l) 2.14 3.38 2.01; Cl(l) -1.43 -2.77 2.32; Cl(l) 3.46 0.00 2.30"}, "doubts": ["Some of these results are doubtful; see the notes after them."], "notes_on_the_results": {"doubts": ["In rev-vdW-DF2 2 of 4 starts of HI* on the clean face didn't stay as they were. The lowest of those became H* + I*, 1.78 eV below the given state, which may be short-lived."]}, "run_times": ["a search for a fragment's layers with the learned potential PET-MAD (112 atoms): 2,053 s on 16 vCPUs (AMD EPYC).", "anneals by molecular dynamics, and relaxations with a learned potential, and not DFT (104 atoms): 101 s on one shared H100.", "relaxations with a learned potential, and not DFT, 2 runs (104 to 106 atoms): 1 s each on one shared H100.", "rev-vdW-DF2 relaxation of a slab in our DFT code, 10 runs (104 to 106 atoms): 65 to 229 s each on 16 vCPUs (AMD EPYC).", "rev-vdW-DF2 single point on a slab in our DFT code, with a search for lower electronic states, 4 runs (104 to 106 atoms): 75 to 2,240 s each on 16 vCPUs (AMD EPYC, Intel Xeon).", "a search for a fragment's poses with the learned potential PET-MAD (98 atoms): 182 s on 16 vCPUs (AMD EPYC).", "a search for a fragment's poses among spectators with the learned potential PET-MAD (106 atoms): 493 s on 16 vCPUs (AMD EPYC).", "a search for spectators' places around a held fragment with the learned potential PET-MAD (106 atoms): 248 s on 16 vCPUs (Intel Xeon).", "r²SCAN+rVV10 single point on a slab in our DFT code, with a search for lower electronic states, 2 runs (104 to 106 atoms): 359 to 617 s each on 16 vCPUs (AMD EPYC, Intel Xeon).", "optB88-vdW single point on a slab in our DFT code, with a search for lower electronic states, 2 runs (104 to 106 atoms): 101 s each on 16 vCPUs (AMD EPYC).", "RPBE single point on a slab in our DFT code, with a search for lower electronic states, 2 runs (104 to 106 atoms): 64 to 344 s each on 16 vCPUs (AMD EPYC, Intel Xeon).", "rev-vdW-DF2 force constants of an adsorbate by finite differences in our DFT code (106 atoms): 603 s on 16 vCPUs (Intel Xeon)."]}